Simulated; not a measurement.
{"formula": "ScTa4C5", "space_group": "R-3m", "property": "optical response and colour of a metal", "method": {"name": "r²SCAN", "program": "dft", "known_error": "In our tests on 21 metals, its reflectance near 633 nm missed the measured one by 4 percentage points in the median, but by 19 to 28 in copper, TiN and AuAl₂, and in an earlier test by 38 in VN."}, "notes": ["The spectrum is that of independent particles, without local fields or spin–orbit coupling. The free electrons' damping isn't calculated, but taken as 0.1 eV. The transitions between bands are smeared by 0.1 eV, and their lifetimes, which would smooth peaks and dips, are left out.", "A reflectance is a flat surface's at normal incidence, and the colour is that of its mirror reflection in daylight. They and ε are means over polarisations. The film is free-standing and has that mean ε, and the sunlight is AM1.5G. The sphere is far smaller than the wavelength, and a value for a range is a mean over photon energy. The dip is the lowest clear local minimum from 390 to 750 nm, and its place is only rough.", "The lowest plasmon is taken as the first energy at which ε₁ rises through zero with an ε₂ under 2, or under 5 if that zero is sharp. The strongest peak of energy loss can lie far higher. Over 8 eV ε₁ often grazes zero, so the plasmon can be many eV wide, and another zero could have counted. Its energy hasn't been tested against measurement."], "structure": {"cell": {"a": 3.171, "c": 39.051}, "sites": [["Sc", "3a", 0, 0, 0], ["Ta", "6c", 0, 0, 0.1993], ["Ta", "6c", 0, 0, 0.4007], ["C", "3b", 0, 0, 0.5], ["C", "6c", 0, 0, 0.101], ["C", "6c", 0, 0, 0.297]], "relaxed_in": "r²SCAN", "starting_structure": "a calculated one, made by putting other elements into a structure from the Materials Project or the Crystallography Open Database and relaxing it with the learned potential PET-OMat"}, "values": {"unscreened_plasma_energy_of_free_electrons_eV": 5.4, "least_unscreened_plasma_energy_over_polarisations_eV": 5.16, "polarisation_of_plasmon_and_onset": "none, as they are those of the mean ε", "lowest_plasmon_eV": 23.01, "interband_onset_eV": null, "reflectance_percent": {"450 nm": 35, "550 nm": 34, "633 nm": 45, "650 nm": 47}, "permittivity_at_633_nm": {"ε1": -1.3, "ε2": 8.7}, "dip_in_reflectance": {"wavelength_nm": 520, "reflectance_percent": 33}, "interband_ε2": {"0.5 eV": 67, "0.75 eV": 46, "1 eV": 22, "1.25 eV": 16, "1.5 eV": 11, "2 eV": 8.3, "3 eV": 9.1, "5 eV": 13}, "plasmonic_quality_−ε1/ε2_at_633_nm": 0.14, "colour_CIELAB": {"L*": 67, "a*": 8, "b*": 2, "C*": 8}, "sunlight_absorbed_by_an_opaque_piece_percent": 42, "daylight_through_a_10_nm_film_percent": 46, "width_of_hyperbolic_range_eV": 0.0, "absorption_of_a_small_sphere_in_water_um2_per_um3": {"400 to 700 nm": 20, "700 to 1350 nm": 7.5}, "mean_interband_ε2_from_800_to_2500_nm": 30}, "ground_state": {"method": "r²SCAN", "program": "dft", "energy_above_hull_meV_per_atom": 34, "magnetic_order": "none"}, "notes_on_the_results": {"notes": ["The free electrons' plasma energy is 5.40 eV (5.5 across c and 5.2 along c). The mean ε₁ first rises through zero at 2.07 eV, but with an ε₂ of 8.6 that is too damped to count as a plasmon. The lowest zero that is sharp, or has little loss, is the plasmon at 23.01 eV.", "Up to 8 eV, the mean ε₂ of the transitions between bands has a local peak of 14 at 4.7 eV. It is already over 1 at 0.3 eV, the lowest energy that is looked at, so no onset is given. A clear window, in which it stays under 1 just above the plasmon, is looked for only where the plasmon lies under 5 eV.", "At 633 nm, depending on the polarisation, it reflects 43% across c and 48% along c, a contrast of 4 points by the unrounded values.", "Between 0.5 and 5 eV, a small sphere of it in water absorbs with its most prominent peak at 1.96 eV, where its cross-section for each volume is 25 μm² per μm³ and ε is −2.9 + 5.8i for the polarisation that absorbs most. By 5 eV that cross-section has risen further, to 37. The sphere's plasmon needs ε₁ near −3.5 and a small ε₂.", "From 6.33 eV to 6.88 eV, ε₁ is negative for one polarisation and positive for another, and that is the widest of several such stretches. But to count as hyperbolic it has to be larger in size than ε₂ in both, and no such range is 0.05 eV wide. Within that stretch it comes nearest at 6.38 eV, where ε is −0.43 + 10i across c and 0.38 + 9.9i along c.", "The remaining notes are on the crystal's structure and ground state.", "Another structure of this formula, one from our own calculations in space group I4/m, lies 33 meV per atom below the crystal."]}, "run_times": {"this_property": ["r²SCAN single point with independent-particle optics (10 atoms, 675 k-points, 63 empty bands): 29 min on 4 vCPUs (AMD EPYC)."]}}